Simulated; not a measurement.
{"formula": "ZnSe", "space_group": "F-43m", "property": "the electronic and static permittivities, Born charges and optical vibrations at Γ", "method": {"name": "the dielectric response, starting from the crystal as relaxed in r²SCAN", "program": "our DFT code", "run_in": "r²SCAN", "as_run": ["Our DFT code calculated the response to a field and the vibrations at Γ by perturbation theory in r²SCAN, for the relaxed crystal. The k-mesh may be coarse for the vibrations. It wasn't refined further, since a small error in their forces would change the static permittivity by under 4%."], "by_quantity": ["birefringence: r²SCAN, of the electrons alone, at long wavelengths; in size", "refractive index: r²SCAN, of the electrons alone, at long wavelengths"], "in_general": "Perturbation theory gives the electronic permittivity and, except in most magnets, the Born charges. Where it can't take the ground state's functional, another stands in. Harmonic vibrations give the ions' part. Against measurements, r²SCAN's electronic permittivity was typically 5% off (HSE06's 2%), at worst 31% high or 66% low, and the top frequency 3%. Across 120 crystals, r²SCAN's static permittivity was typically 4% off below 20, and 21% above. Our DFT code gives the electrons' response and force constants. A repeat uses VASP. Our own scripts take slopes where runs give only forces or Berry phases, impose symmetry and sum rules, find the modes, and apply Gonze and Lee's formulas."}, "notes": ["Our DFT code calculated the response to a field and the vibrations at Γ by perturbation theory in r²SCAN, for the relaxed crystal. The k-mesh may be coarse for the vibrations. It wasn't refined further, since a small error in their forces would change the static permittivity by under 4%."], "structure": {"cell": {"a": 5.666}, "sites": [["Zn", "4a", 0, 0, 0], ["Se", "4c", 0.25, 0.25, 0.25]], "relaxed_in": "r²SCAN", "starting_structure": "a measured one from the Crystallography Open Database"}, "values": {"electronic_permittivity": 6.41, "static_permittivity": 9.5, "refractive_index": 2.531, "birefringence": 0, "lowest_optical_vibration_at_Γ_in_cm⁻¹": 204, "highest_vibration_at_Γ_without_the_longitudinal_shift_in_cm⁻¹": 204, "highest_vibration_at_Γ_with_the_longitudinal_shift_in_cm⁻¹": 248}, "notes_on_the_results": {"notes": ["Electronic permittivity ε∞, with the ions held: 6.41. Well below the gap and above the vibrations, the mean gives a refractive index of 2.531.", "Born charges in e, as means over directions: Zn +2.06, Se −2.06.", "Static permittivity, with the ions free and the cell held: 9.47. The ions' part comes from the vibration at 204 cm⁻¹, whose kinetic energy is 55% Zn and 45% Se.", "Optical vibrations at Γ, without the longitudinal shift, in cm⁻¹: 204* (×3). Those marked * are infrared-active. With the field that a long polar wave brings, the highest frequency in any direction is 248 cm⁻¹."]}, "run_times": {"this_calculation": ["Our DFT code, r²SCAN DFPT Γ-point phonons, permittivity and Born charges with their ground state (2 atoms, 7×7×7 k-mesh, 8×8×8 k-mesh for the field's response in a reduced basis, 12×12×12 k-mesh for the sum of the electric susceptibility): 31 s on 4 vCPUs (Intel Xeon)."]}}